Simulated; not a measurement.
{"formula": "AgAl3As2Te2", "space_group": "P-4m2", "property": "point defect", "of": {"defect": "As on Al's site", "site": ["Al", "2f", 0.5, 0.5, 0.2775]}, "method": {"name": "HSE06 supercell at one k-point, with the atoms held where r²SCAN+rVV10 left them after a search in PBEsol, and corrected for its size", "program": "VASP 6.6.1, with our DFT code for the band gap and the permittivities, and pydefect 0.10.1 for the correction"}, "notes": ["Only the nearest neighbours are listed, so longer bonds may be left out.", "The remaining notes are on the crystal's structure and ground state.", "r²SCAN+rVV10 puts Cu's and Ag's filled d levels too high, so such a compound's gap is typically 0.6 to 1.1 eV too narrow, and can close."], "caution": "Some of these results are doubtful; see the notes after them.", "values": {"host_band_gap_eV": 1.53, "stable_charges": [0, -2], "further_charges_may_be_stable": true, "transition_levels": [{"charges": "0/-2", "above_valence_band_eV": 1.24, "below_conduction_band_eV": 0.3}]}, "structure": {"cell": {"a": 4.123, "c": 12.369}, "sites": [["Ag", "1a", 0, 0, 0], ["Al", "1d", 0, 0, 0.5], ["Al", "2f", 0.5, 0.5, 0.2775], ["As", "2g", 0, 0.5, 0.3886], ["Te", "2g", 0, 0.5, 0.8522]], "relaxed_in": "r²SCAN+rVV10", "starting_structure": "a calculated one, made by putting other elements into a structure from the Materials Project or the Crystallography Open Database and relaxing it with the learned potential PET-OMat"}, "ground_state": {"method": "r²SCAN+rVV10", "program": "our DFT code", "energy_above_hull_meV_per_atom": 32, "magnetic_order": "none"}, "notes_on_the_results": {"notes": ["Charges from +2 to −2 were calculated, in a supercell of 64 atoms whose images lie 11.7 Å apart. There, at one mean-value k-point, away from Γ, VASP relaxed 20 defect structures with PBEsol, and then, with r²SCAN+rVV10, the best at each charge that the defect held. A relaxation stops, often at its first step in the second functional, once it is predicted to gain under 4 meV more in the first or 8 meV in the second, and that gain is counted. One that runs out of steps may have up to 50 meV left. The size correction (after Kumagai and Oba) uses a static permittivity of 9.8. Of two sites it is on the one that is lowest at a charge of +2, by 0.02 eV in PBEsol. Its other charges were started only there, and on another site its levels may differ.", "VASP then ran HSE06 on three of the defect's structures and on the perfect cell, with the atoms held. Those are the states that were stable in r²SCAN or might become so, and the hybrid hasn't tested any other charge. The valence-band top is the perfect cell's highest level, moved by r²SCAN's step from its k-point to the true top, and the gap of 1.5 eV is HSE06's by our DFT code. These values leave out spin–orbit coupling, which narrows the ground state's gap by 0.03 eV.", "As the Fermi level rises through the gap, the defect's charge goes from 0 to −2. (0/−2) lies 1.24 eV above the valence-band top and 0.30 eV below the conduction-band bottom. It takes more than one electron at once (negative U), and there the charge −1 lies 0.10 eV higher. No positive state was found to be stable in the gap.", "Counting from the valence-band top, the study from r²SCAN+rVV10's energies, in the same gap, has (0/−2) at 1.19 eV.", "At a charge of 0, it has 2 As at 2.59 to 2.63 Å and 2 Te at 2.76 Å, where Al had 2 As at 2.48 Å and 2 Te at 2.61 Å. At a charge of −2, it has 2 As at 2.60 to 2.69 Å, 1 Al at 2.66 Å and 2 Te at 2.81 to 3.29 Å, where Al had 2 As at 2.48 Å and 2 Te at 2.61 Å, and lies 1.0 Å off the site, and one Te atom has moved 0.9 Å away from the defect's site.", "That near the conduction-band bottom, and at so high a charge, (0/−2) may not lie in the gap at all, given the error of the correction for the cell's size.", "The study in r²SCAN has this doubt. By a count of its electrons it could be a donor, but no run at a positive charge gave a state that is counted. r²SCAN's valence band lies above HSE06's, and may cover a donor level. So any level near that band may be wrong, and a positive charge may be stable."], "on_the_method": {"known_error": "This sort of defect wasn't checked systematically, but donors' levels deeper than 0.1 eV were 0.3 eV from measured ones on average, and anion vacancies' 0.5 eV."}}, "run_times": {"this_property": ["Our DFT code, r²SCAN single point, 2 runs (8 atoms): 10 s (50 k-points) and 10 s (243 k-points) on 4 vCPUs.", "Our DFT code, r²SCAN single point with band energies, 2 runs (8 atoms, 50 k-points): 9 s (bands at 10 k-points) and 12 s (bands at 42 k-points) on 4 vCPUs (AMD EPYC).", "Our DFT code, HSE06 single point with band energies (8 atoms, 147 k-points, bands at 3 k-points): 1.8 min on 16 vCPUs (AMD EPYC).", "Our DFT code, r²SCAN single point with band energies (8 atoms, 147 k-points, bands at 4 k-points): 8 s on 4 vCPUs (AMD EPYC).", "Our DFT code, r²SCAN DFPT Γ-point phonons, permittivity and Born charges with their ground state (8 atoms, 128 k-points, 432-point k-mesh for the density and further k-points of its own for the field's response): 54 s on 16 vCPUs (AMD EPYC).", "pydefect, finite-size charge corrections, 18 runs: 2 to 3 s each on 4 vCPUs (AMD EPYC), summing to 40 s.", "Its runs, timed or not, include those on the perfect crystal, and the semilocal search for the defect's structures."]}}